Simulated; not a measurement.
{"step": "SiCl3N(CH3)2* → N(CH3)2* + SiCl3*", "face": "IrSi(011)", "about": "Part of a network of reactions for the thermal atomic layer deposition of IrSi on itself. The slab was cut from the crystal at rev-vdW-DF2's lattice (a = 5.556, b = 3.295, c = 6.265 Å), and is 7.4 Å thick, with its lowest 50% of atoms held and Si outermost. In rev-vdW-DF2 it had the lowest surface energy, by only 1 to 3%, of 38 endings of 9 low-index faces that aren't polar, each in its smallest cell, at chemical potentials midway between those of the film's equilibria with its two neighbouring solids. In rev-vdW-DF2's tests of this slab with Cl, CO and an adatom, a finer k-mesh than the energies' moved an energy of adsorption by up to 0.03 eV (1.6%), and more held layers by 0.07 eV (4.1%), where the percentages are of those energies' mean size.", "method": "Plane-wave PAW DFT in our DFT code. rev-vdW-DF2 made the structures and vibrations, from starts that learned potentials proposed, and r²SCAN+rVV10, optB88-vdW and RPBE are single points on those structures. optB88-vdW is close kin to rev-vdW-DF2, so their agreement shows little, and RPBE has no dispersion, so it binds large fragments too weakly. A star marks what is adsorbed. Each fragment is alone in its cell on a clean face, where a film that grows is crowded and rough. Energies are electronic, with no zero-point energy unless they say so. The slab is Ir48Si48, with its lowest 48 atoms held, in a cell of 1.57 nm² by 25 Å, with a dipole correction. Its k-mesh is 2×2 shifted for structures and 2×2 shifted for energies, which are extrapolated from a Gaussian smearing of 0.2 eV. Each energy had a search for lower electronic states. rev-vdW-DF2's also tested for a magnet, and the other methods have spin only where it found one. Wavenumbers are with the slab held still, so by the reduced mass the stretch of a bond to one of its atoms is too low, by up to about half where that atom is much the lighter. Reactants and products are each at their lowest found, and apart, from runs that aren't among those timed here. For a metal complex that any cycle doses, a whole silane, H2, O2, O3 and N2O, that is only among the forms in which it lands from the gas. Free molecules and solids were relaxed in rev-vdW-DF2 too, in cells and meshes of their own, and each method has one cutoff for them and the slab. Atoms count as bonded within 1.22 times the sum of their covalent radii plus 0.1 Å, and hollows of different stacking aren't told apart.", "search": "The learned potential PET-MAD began 36 scans and 80 guesses with the bonds half made, and refined the lowest. Another learned potential climbed from 32 copies of the lowest tops. DFT tried 2 of the lowest paths, and a lower one may exist. Moves between sites and conformers are taken to be faster than the step. One calculator jumped between all these structures, which is the likely cause of any warning on its trajectory's energy.", "known_errors": ["Against 15 barriers of small molecules on Ru, Rh, Ir and NiAl, derived from measurements (three are those of functionals that match molecular beams, one of them RPBE), the mean absolute error was 0.41 eV (46% of the mean size) in rev-vdW-DF2, 0.50 (55%) in r²SCAN+rVV10, 0.35 (39%) in optB88-vdW and 0.16 (18%) in RPBE. On average rev-vdW-DF2 put the 7 from the gas 0.56 eV (77%) too low, the 5 splittings on the surface 0.29 eV (31%) too low and the 3 recombinations 0.28 eV (22%) too high. In rev-vdW-DF2, 29 differences between them of over 0.2 eV (0.87 on average) were 58% off, and 86% had the right sign. So rev-vdW-DF2 missed our pass mark (0.2 eV and 25%, with differences under 50% off and 85% right in sign). RPBE met it. Trends between faces are barely tested. No measured case had a halogen, a precursor or a large ligand, or was on Mo or a silicide.", "A random 162 steps were searched again on PET-MAD alone, about three times as hard and from another seed. In rev-vdW-DF2 its top was over 0.1 eV lower (about 14% of a typical barrier) in 24, and that much higher in 11. Only 10 of the lower ones were converged saddles that lead to the products, and those were at most 0.5 eV lower.", "As a test of the program alone, VASP made r²SCAN+rVV10 single points on the same structures for 1099 steps of smaller fragments without spin. Its barriers differed from our DFT code's by a mean 0.004 eV (0.6% of their mean size), and by at most 0.03."], "outcome": "On the lowest proposed path DFT couldn't converge this step's saddle, so the barrier is only an estimate, which may be too high or too low. The top is no stationary point: DFT relaxed it with its reacting coordinates held where PET-MAD's path was highest, and with springs on any other bond within the adsorbate that was about to part. ", "reaction_energy_eV": {"rev-vdW-DF2": -1.03, "r²SCAN+rVV10": -1.08, "optB88-vdW": -0.95, "RPBE": -1.11, "range": "0.16 eV, 15% of their mean size (0.13 eV without RPBE)", "signs": "agree"}, "in_rev-vdW-DF2": {"apart": {"SiCl3N(CH3)2*": "N to 1 Si", "N(CH3)2*": "N to 1 Si", "SiCl3*": "Si to 1 Ir; Cl to 1 Si"}, "at_the_top": {"bonds_to_the_slab_Å": {"N5–Si(s)": [2.01]}, "own_bonds_Å": {"C1–N5": 1.5, "N5–C6": 1.49, "N5–Si10": 2.08, "Si10–Cl11": 2.03, "Si10–Cl12": 2.01, "Si10–Cl13": 2.04}, "bader_charge_e": -0.04, "bader_charges_e": {"C1": 0.25, "N5": -1.4, "C6": 0.26, "Si10": 2.75, "Cl11": -0.71, "Cl12": -0.71, "Cl13": -0.71}, "work_function_eV": {"clean": 4.95, "with_it": 4.02}, "largest_move_of_a_slab_atom_Å": 0.16, "wavenumbers_cm-1": "32 36 44 70 74 102 114 162 178 189 225 239 253 278 306 318 413 440 464 593 629 844 986 1070 1101 1140 1193 1378 1401 1415 1427 1435 1446 2918 2920 2990 2999 3022 3035"}}, "notes": ["SiCl3N(CH3)2* is taken as it lands from the gas, with no full bond from its Si to the slab. A form with one may be much lower, and may be the one in which it lands on another face.", "Past the top further bonds part, to give N(CH3)2* + SiCl2* + Cl*, so the path doesn't end at the equation's products, and any backward rate follows only from detailed balance.", "In RPBE the reactant lies above the free molecule at this structure, so that method's rates here mean little."], "run_times": ["a search for a fragment's poses with the learned potential PET-MAD (109 atoms): 939 s on 16 vCPUs (AMD EPYC).", "a search for a step's saddles with the learned potential PET-MAD (109 atoms): 3,593 s on 16 vCPUs (AMD EPYC).", "rev-vdW-DF2 search for a saddle and its ends in our DFT code, with the learned potential PET-MAD choosing the steps (109 atoms): 18,405 s on 16 vCPUs (Intel Xeon).", "rev-vdW-DF2 relaxation of a slab in our DFT code (96 atoms): 55 s on 16 vCPUs (AMD EPYC).", "rev-vdW-DF2 single point on a slab in our DFT code, with a search for lower electronic states, 3 runs (96 to 109 atoms): 29 to 393 s each on 16 vCPUs (AMD EPYC, Intel Xeon).", "r²SCAN+rVV10 single point on a slab in our DFT code, with a search for lower electronic states, 2 runs (96 to 109 atoms): 116 to 150 s each on 16 vCPUs (AMD EPYC).", "optB88-vdW single point on a slab in our DFT code, with a search for lower electronic states, 2 runs (96 to 109 atoms): 31 to 154 s each on 16 vCPUs (AMD EPYC, Intel Xeon).", "RPBE single point on a slab in our DFT code, with a search for lower electronic states, 2 runs (96 to 109 atoms): 21 to 34 s each on 16 vCPUs (AMD EPYC).", "searches for saddles and their ends with a learned potential, and not DFT (109 atoms): 18 s on one shared H100.", "rev-vdW-DF2 force constants of an adsorbate by finite differences in our DFT code, 3 runs (109 atoms): 448 to 860 s each on 16 vCPUs (AMD EPYC, Intel Xeon)."]}